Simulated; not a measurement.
{"formula": "Na2Ga2GeS6", "space_group": "Fdd2", "property": "large polarons", "method": {"name": "r²SCAN, by Fröhlich's model and Feynman's solution of it, from the band masses, the Born charges and the vibrations at Γ", "program": "dft", "known_error": "In our tests on six simple semiconductors and halides, the electrons' coupling lay within 20% of the value that follows from measurements in five (listed by Devreese, arXiv:cond-mat/0004497) and was half of it in CuCl (whose measured phonon we took from memory), and holes, edges of d or f bands and compounds of Pb, Bi or Po weren't tested."}, "notes": ["Masses are in electron masses, at the polar phonons' energy from each band edge, and α is the Fröhlich coupling. The model leaves out short-range forces, which can trap a carrier whatever its α.", "Here k is in the reciprocal vectors of the cell that is given.", "The remaining notes are on the crystal's structure and ground state.", "The gap in r²SCAN is typically 20 to 30% too narrow, by our tests."], "caution": "Some of these results are doubtful; see the notes after them.", "structure": {"cell": {"a": 12.588, "b": 22.667, "c": 7.322}, "sites": [["Na", "16b", 0.0834, 0.2049, 0], ["Ga", "16b", 0.1092, 0.1171, 0.538], ["Ge", "8a", 0, 0, 0.2536], ["S", "16b", 0.0502, 0.4251, 0.5806], ["S", "16b", 0.0643, 0.3612, 0.0689], ["S", "16b", 0.1109, 0.2735, 0.6763]], "relaxed_in": "r²SCAN", "starting_structure": "a measured one from the Crystallography Open Database"}, "values": {"electron_frohlich_coupling": null, "electron_polaron_binding_meV": null, "electron_polaron_mass_m_e": null, "hole_frohlich_coupling": 2.77, "hole_polaron_binding_meV": 82, "hole_polaron_mass_m_e": 1.9, "mean_longitudinal_polar_phonon_meV": 29}, "ground_state": {"method": "r²SCAN", "program": "dft", "energy_above_hull_meV_per_atom": 0, "magnetic_order": "none"}, "notes_on_the_results": {"notes": ["ε∞ is 4.27 and ε₀ is 8.36, and 1/ε∞ − 1/ε₀, as a mean over directions, is 0.112. The longitudinal polar modes that screen most lie between 9 and 52 meV. One mean stands for them only roughly.", "Electrons, at Γ: the conductivity mass is 0.37, and α uses ⟨√m⟩² = 0.37. Summed over the polar modes, α is 1.58, and with a mean phonon of 29 meV the length √(ħ/2mω) is 18.9 Å. The polaron is bound by 46.2 meV, and its mass is 0.49. None of these numbers for the electrons counts as a value, since in r²SCAN another valley at a point near k = (0, 0, 0.43), or a flat stretch of the band, lies within 0.05 eV of their edge, and the model leaves that out.", "Holes, at Γ: the conductivity mass is 1.0, and α uses ⟨√m⟩² = 1.1. Summed over the polar modes, α is 2.77, and with a mean phonon of 28 meV the length √(ħ/2mω) is 11.0 Å. The polaron is bound by 81.8 meV, and its mass is 1.9. By direction and band, the masses run from about 0.72 to 2.4 or more, so one mass stands for them only roughly. Another valley at a point near k = (0.55, 0, 0.43), 0.11 eV further from the gap, is left out."]}, "run_times": {"this_property": ["r²SCAN DFPT Γ-point phonons, permittivity and Born charges with their ground state (22 atoms, 21 k-points, further k-points of its own for the field's response): 5.7 min on 4 vCPUs (AMD EPYC).", "r²SCAN single point with band energies, 4 runs (22 atoms, 21 k-points): from 10 s (bands at 15 k-points) to 26 s (bands at 56 k-points) on 16 vCPUs (AMD EPYC), summing to 67 s.", "r²SCAN single point with band energies, 3 runs (22 atoms, 21 k-points): from 19 s (bands at 7 k-points) to 27 s (bands at 10 k-points) on 4 vCPUs (AMD EPYC), summing to 71 s.", "Together these used 46 vCPU-minutes."]}}